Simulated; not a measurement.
{"formula": "MgMn5O8", "space_group": "I-4m2", "property": "dielectric response", "method": {"name": "r²SCAN+U (U = 1.7 eV on Mn) finite displacements for the vibrations and the Born charges, by forces and Berry phases, and HSE06 perturbation theory for the electronic permittivity, at 0 K, in its magnetic order and averaged over that order's domains", "program": "dft", "known_error": "In our tests of this method on magnetic insulators in which HSE06 gave a value, most of them with a U, the electronic permittivity was typically 5% from the measured one (12 crystals, whose mean errors reached 10%), and the static one typically 7% (15, many measured at room temperature, whose mean errors reached 21%)."}, "notes": ["Perturbation theory here doesn't take r²SCAN with spin, so the electronic permittivity is HSE06's, on the same structure.", "The indices and the reflectance, at normal incidence, hold well below the gap and above the vibrations, and the polarisability is by Clausius and Mossotti's relation. A single permittivity is a mean over directions, and the single index and the reflectance follow from the mean electronic permittivity. The principal indices are listed lowest first, and the birefringence is their spread.", "Tensors have x along a and y in the plane of a and b, and a Born tensor is that of the atom at its site's listed position, with a row for each direction of the field. An element's sites are numbered in the structure's order.", "The listed frequencies are harmonic, at Γ and transverse, with each degenerate set given once. Stability away from Γ wasn't calculated.", "The static permittivity is for a cell that keeps its shape, so it leaves out any part from a piezoelectric strain.", "The remaining notes are on the crystal's structure and ground state.", "In our tests on oxides, the gap in r²SCAN with a U missed measured ones by 0.5 eV on average, and was about as often too wide as too narrow.", "r²SCAN+U can choose the wrong magnetic order, or give one to a crystal that really has none."], "caution": "Some of these results are doubtful; see the notes after them.", "values": {"static_permittivity": 10.5, "electronic_permittivity": 4.41, "ionic_permittivity": 6.11, "refractive_index": 2.1, "principal_refractive_indices": [1.917, 2.185, 2.185], "birefringence": 0.268, "reflectance_below_the_gap": 0.126, "electronic_polarisability_Å3_per_formula_unit": 19.8, "static_permittivity_tensor": [[10.3, 0, 0], [0, 10.3, 0], [0, 0, 11.0]], "electronic_permittivity_tensor": [[4.77, 0, 0], [0, 4.77, 0], [0, 0, 3.67]], "born_charges_e": [{"site": "Mg", "mean": 2.28, "tensor": [[2.37, 0, 0], [0, 2.37, 0], [0, 0, 2.09]]}, {"site": "Mn1", "mean": 2.29, "tensor": [[2.37, 0, 0], [0, 2.37, 0], [0, 0, 2.14]]}, {"site": "Mn2", "mean": 2.95, "tensor": [[4.47, 0, -0.66], [0, 2.02, 0], [-0.4, 0, 2.34]]}, {"site": "O1", "mean": -2.04, "tensor": [[-1.97, 0, -0.18], [0, -2.42, 0], [-0.11, 0, -1.73]]}, {"site": "O2", "mean": -2.05, "tensor": [[-1.8, 0, 0], [0, -2.66, 0], [0.01, 0, -1.67]]}], "infrared_active_frequencies_cm-1": [128, 165, 189, 218, 228, 265, 299, 305, 388, 397, 424, 489, 501, 573, 601, 614, 628], "permittivity_that_each_adds": [0.11, 0.15, 0.05, 0.07, 0.59, 0.39, 1.49, 0.05, 0.06, 0.17, 0.2, 2.21, 0.08, 0.0, 0.04, 0.45, 0.0], "other_optical_frequencies_cm-1": [199, 224, 279, 314, 366, 382, 386, 460, 471, 520, 634, 656], "highest_polar_longitudinal_frequency_cm-1": 728}, "structure": {"cell": {"a": 5.754, "c": 9.415}, "sites": [["Mg", "2a", 0, 0, 0], ["Mn", "2c", 0, 0.5, 0.25], ["Mn", "8i", 0.2512, 0, 0.3757], ["O", "8i", 0.2221, 0, 0.6172], ["O", "8i", 0.2741, 0, 0.129]], "relaxed_in": "r²SCAN+U (U = 1.7 eV on Mn)", "starting_structure": "a calculated one from the Materials Project"}, "ground_state": {"method": "r²SCAN+U", "program": "dft", "energy_above_hull_meV_per_atom": 2, "magnetic_order": "ferrimagnetic", "kind_of_order_is_decided_in_this_method": false}, "notes_on_the_results": {"notes": ["Of the 6.11 that the ions add to the mean permittivity, 2.21 comes from the vibration at 489 cm⁻¹ (kinetic energy 68% O and 32% Mn), 1.49 from that at 299 cm⁻¹ (66% O and 25% Mn) and 0.59 from that at 228 cm⁻¹ (40% O, 35% Mg and 26% Mn). The lowest vibration that adds 0.1 or more is at 128 cm⁻¹ (81% Mn and 18% O), and adds 0.11. The polar vibrations' mean frequency, weighted by what each adds and taken over inverse squares, is 312 cm⁻¹.", "The lowest optical vibration's kinetic energy is 81% Mn and 18% O, and the highest one's 100% O.", "Where the gap without exact exchange is narrow or closed, as it is here, HSE06's electronic permittivity can be far off.", "For comparison, the crystal was relaxed again and calculated wholly in PBEsol, with a U of 3.9 eV on Mn. Its volume there is 0.3% larger. Its gap on the k-mesh is then 1.32 eV. That gives a mean electronic permittivity of 5.29 and a static one of 11.3, with the lowest vibration at 124 cm⁻¹. That relaxation, and any run in PBEsol with phonons or Berry phases, count in this record's times, but not in its values.", "The remaining notes are on the crystal's structure and ground state.", "The magnetic order is undecided, since most of the net moment is that of Mn spins, alone or in chains or layers, on which the other spins' couplings largely cancel, and no order was obtained that differs only in that these alternate.", "In its magnetic order, a distortion strains the crystal by up to 0.4% and shifts atoms by up to 0.01 Å, which is averaged out in the structure that is given."]}, "run_times": {"this_property": ["r²SCAN+U finite-difference Γ-point phonons with their ground state (14 atoms, 144 k-points, spin-polarised): 18 min on 16 vCPUs (Intel Xeon).", "r²SCAN+U single point with Berry-phase polarisation, 43 runs (14 atoms, 7×7×7 k-mesh, spin-polarised): 24 to 62 s each on 16 vCPUs, summing to 25 min.", "HSE06 single point (14 atoms, 60 k-points, spin-polarised): 2.6 min on 16 vCPUs (AMD EPYC).", "HSE06 DFPT permittivity and Born charges with their ground state (14 atoms, 60 k-points, further k-points of its own for the field's response, spin-polarised): 5.9 min on 32 vCPUs (Intel Xeon).", "PBEsol+U single point, 4 runs (14 atoms, spin-polarised): from 9 s (32 k-points, light settings) to 20 s (60 k-points) on 4 vCPUs (AMD EPYC), summing to 56 s.", "PBEsol+U single point (14 atoms, 245 k-points, spin-polarised): 18 s on 16 vCPUs (AMD EPYC).", "PBEsol+U search for the lowest filling of the orbitals, 2 runs (14 atoms, 16 k-points, spin-polarised, light settings): 6 to 9 s each on 4 vCPUs (AMD EPYC).", "PBEsol+U relaxation (14 atoms, 60 k-points, spin-polarised, 5 steps): 14 s on 16 vCPUs (AMD EPYC).", "PBEsol+U single point with band energies, 2 runs (14 atoms, 245 k-points, spin-polarised): 17 s (bands at 23 k-points) and 24 s (bands at 124 k-points) on 16 vCPUs (AMD EPYC).", "PBEsol+U DFPT Γ-point phonons, permittivity and Born charges with their ground state (14 atoms, 144 k-points, further k-points of its own for the field's response, spin-polarised): 95 s on 16 vCPUs (AMD EPYC).", "Together these used 16 vCPU-hours."]}}